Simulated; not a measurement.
{"formula": "La2Ni4CuGa3", "space_group": "P-4m2", "property": "Bader charges", "method": {"name": "r²SCAN, with Bader's analysis of the density", "program": "our DFT code", "known_error": "In our tests on over 100 crystals, our DFT code's and VASP's mean charges of an element differed by 0.01 e in the median, and by about 0.3 e at most, in perchlorates, where our DFT code's match a calculation with all the electrons."}, "notes": ["Sites are numbered by element in the order of the structure's list, and are given only where an element's atoms differ by 0.05 e or more.", "A Bader charge is not an oxidation state: in a salt it's usually smaller, and in an alloy it also counts how the atoms share the space.", "Our own script averages the atoms' charges, and gives any maximum of the density on a bond between two like atoms of a non-metal or metalloid to those atoms.", "Electrons between the atoms, as in an electride, count as an atom's unless the density has a maximum there."], "values": {"mean_charges_e": {"La": 1.52, "Ni": -0.57, "Cu": -0.27, "Ga": -0.16}, "charges_of_unlike_sites_e": {"Ni1": -0.5, "Ni2": -0.51, "Ni3": -0.64, "Ga1": -0.11, "Ga2": -0.18}, "mean_basin_volumes_Å3": {"La": 21.0, "Ni": 16.0, "Cu": 15.2, "Ga": 16.5}}, "structure": {"cell": {"a": 4.17, "c": 9.808}, "sites": [["La", "2g", 0, 0.5, 0.2501], ["Ni", "1a", 0, 0, 0], ["Ni", "1b", 0.5, 0.5, 0], ["Ni", "2g", 0, 0.5, 0.6308], ["Cu", "1c", 0.5, 0.5, 0.5], ["Ga", "1d", 0, 0, 0.5], ["Ga", "2g", 0, 0.5, 0.8807]], "relaxed_in": "r²SCAN", "starting_structure": "a calculated one from the Alexandria database"}, "ground_state": {"method": "r²SCAN", "program": "our DFT code", "energy_above_hull_meV_per_atom": 40, "magnetic_order": "none"}, "run_times": {"this_property": ["Our DFT code, r²SCAN single point with Bader charges (10 atoms, 576 k-points): 77 s on 4 vCPUs (AMD EPYC)."]}}